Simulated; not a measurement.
{"formula": "ScVRh2Sb2", "space_group": "Pmn2_1", "property": "magnetic ground state among collinear orders", "method": {"name": "r²SCAN", "program": "dft", "known_error": "On insulators without a U in our tests, it told rightly whether a magnet has a net moment or is an antiferromagnet in 124 of 135, missed measured ordered moments by 0.4 μB on average, and gave an order to 9 of 22 that really have none. Its competing phases and elements may have used any of our builds. Put on one zero, their energies agreed within 0.13 meV per atom in nine of ten, but about one magnetic run in fifty ended in another state."}, "notes": ["The values leave out spin–orbit coupling."], "caution": "Some of these results are doubtful; see the notes after them.", "values": {"magnetic_order": "none", "kind_of_order_is_decided_in_this_method": true, "net_moment_μB_per_formula_unit": 0.0}, "structure": {"cell": {"a": 4.366, "b": 8.651, "c": 6.133}, "sites": [["Sc", "2a", 0, 0.125, 0], ["V", "2a", 0, 0.6221, 0.0225], ["Rh", "2a", 0, 0.3892, 0.2792], ["Rh", "2a", 0, 0.8536, 0.2402], ["Sb", "2a", 0, 0.1232, 0.4958], ["Sb", "2a", 0, 0.627, 0.5325]], "relaxed_in": "r²SCAN", "starting_structure": "a calculated one from the Open Quantum Materials Database"}, "ground_state": {"method": "r²SCAN", "program": "dft", "energy_above_hull_meV_per_atom": 0}, "notes_on_the_results": {"notes": ["No moments survive from a start with parallel spins.", "In r²SCAN, a gap as narrow as this crystal's is often half the real one, or less."]}}